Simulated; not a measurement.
{"formula": "KGa(SO4)2", "space_group": "C2/m", "property": "effective masses", "method": {"name": "r²SCAN without spin–orbit coupling or phonons, as the bare bands' conductivity masses, averaged over each edge's carriers at 300 K", "program": "The DFT code and BoltzTraP2 26.3.1", "known_error": "We have no test on bands as narrow as its holes', whose masses depend strongly on the functional, and whose real carriers often hop as small polarons, while in our tests the electrons' masses of 12 semiconductors were 8% off HSE06's."}, "notes": ["A carrier's mass is the harmonic mean over directions.", "The distance to the next band is the least at one k-point, among the states within 0.1 eV of the edge.", "Coordinates of k are in the reciprocal axes of the conventional cell.", "The remaining notes are on the crystal's structure and ground state.", "The gap in r²SCAN is typically 20 to 30% too narrow, by our tests."], "structure": {"cell": {"a": 8.009, "b": 5.112, "c": 7.853, "beta": 95.68}, "sites": [["K", "2a", 0, 0, 0], ["Ga", "2c", 0, 0, 0.5], ["S", "4i", 0.3736, 0, 0.6976], ["O", "4i", 0.2406, 0, 0.5533], ["O", "4i", 0.3136, 0, 0.8652], ["O", "8j", 0.0189, 0.264, 0.3199]], "relaxed_in": "r²SCAN", "starting_structure": "a calculated one, made by putting other elements into a structure from the Materials Project or the Crystallography Open Database and relaxing it with the learned potential PET-OMat"}, "values": {"electron_mass_mₑ": 0.7, "electron_masses_by_direction_mₑ": {"along b": 0.44, "at 14° from a": 0.89, "at 14° from the normal to the ab plane": 1.1}, "electron_density_of_states_mass_mₑ": 0.73, "effective_density_of_conduction_states_at_300_K_per_cm3": 1.6e+19, "conduction_bottom_at": "Γ", "distance_to_the_next_conduction_band_eV": 1.97, "hole_mass_mₑ": 3.3, "hole_masses_by_direction_mₑ": {"along b": 1.8, "at 2° from [10−1]": 3.5, "along [101]": 16}, "hole_density_of_states_mass_mₑ": 4.4, "effective_density_of_valence_states_at_300_K_per_cm3": 2.3e+20, "valence_top_at": "zone-boundary point k = (1, 0, 0)", "distance_to_the_next_valence_band_eV": 0.12}, "ground_state": {"method": "r²SCAN", "program": "dft", "energy_above_hull_meV_per_atom": 0, "magnetic_order": "none"}, "run_times": {"this_property": ["r²SCAN single point with band energies, 5 runs (12 atoms, 64 k-points): from 6 s (bands at 105 k-points) to 20 s (bands at 320 k-points) on 16 vCPUs, summing to 64 s.", "BoltzTraP2, band interpolation and Boltzmann transport (12 atoms, 4 bands, 615 irreducible k-points): 10 s on 4 vCPUs (AMD EPYC).", "Together these used 18 vCPU-minutes."]}}